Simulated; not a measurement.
{"formula": "CeAu2Si2", "space_group": "I4/mmm", "property": "a calculation that gave no result", "of": {"calculation": "magnetocrystalline anisotropy", "settings": {"functional": "r2SCAN", "self-consistent": false}}, "method": {"name": "magnetocrystalline anisotropy, for the crystal as relaxed in r²SCAN", "program": "dft"}, "notes": ["The remaining notes are on the crystal's structure and ground state.", "A real form can lie above another if it is made at high pressure or temperature. DFT can also misrank two forms, as r²SCAN puts rutile above anatase, and hcp Co above bcc.", "r²SCAN leaves the 4f electron of trivalent Ce at the Fermi level, which can make an insulator a metal. A partly filled 4f shell has several states in r²SCAN, and a calculation can end in one that is up to 0.1 eV per atom above the lowest.", "r²SCAN can give a metal moments that are too large, or that the real one lacks, and can choose the wrong order."], "caution": "The crystal's structure or ground state is in some doubt; see the notes after the results.", "structure": {"cell": {"a": 4.334, "c": 10.183}, "sites": [["Ce", "2a", 0, 0, 0], ["Au", "4d", 0, 0.5, 0.25], ["Si", "4e", 0, 0, 0.3855]], "relaxed_in": "r²SCAN", "starting_structure": "a measured one from the Crystallography Open Database"}, "ground_state": {"method": "r²SCAN", "program": "dft", "energy_above_hull_meV_per_atom": 15, "magnetic_order": "antiferromagnetic", "kind_of_order_is_decided_in_this_method": false}, "notes_on_the_results": {"notes": ["The anisotropy is not settled, since the spins' response to spin–orbit coupling could not be solved.", "The remaining notes are on the crystal's structure and ground state.", "The crystal lies 15 meV per atom above another structure of this formula, one from the Materials Project in space group I4/mmm, which starts out like this one and relaxes to a lower minimum.", "In its magnetic order, a distortion strains the crystal by up to 0.4%, which is averaged out in the structure that is given."]}, "run_times": {"this_calculation": ["r²SCAN single point with force-theorem magnetic anisotropy, stopped by an error (10 atoms, 216 k-points, spin-polarised): 62 s on 16 vCPUs (AMD EPYC)."]}}